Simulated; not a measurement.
{"formula": "YRu2IrC", "space_group": "P4/mmm", "property": "orbital make-up of the electronic states", "method": {"name": "r²SCAN, with Löwdin's projections of the states", "program": "our DFT code", "known_error": "In our tests on 61 crystals, our DFT code and VASP agreed within 0.05 eV on a centre and 1 point on a share nine times in ten, but another choice of orbitals often changes a share by 10 to 60% of itself, and typically moves a centre by 0.1 eV, or by 0.3 for an early metal's d and 0.7 for a metal's p."}, "notes": ["Our DFT code projects the states on free atoms' orbitals, made orthogonal by Löwdin's method, and our own script averages over energy, so counts and shares are approximate.", "A shell's centre is the mean energy of the middle 80% of its filled states, over all its element's atoms, and its marks are the means around their 10% and 90% points. Its count includes its share of the bonds, so a formally empty shell has one too.", "Energies are from the Fermi level, and states are counted down to −12 eV, or −17 for Y 4d and C 2p. A shell may have gaps between its marks, so its centre is a mean and needn't be a level. Weight in a distant band can pull a mark far out, and the centre too.", "Densities of states are of both spins, and are converged to about 5%, except beside narrow peaks and in dips. Those at the Fermi level are averaged over about 0.1 eV, so beside a steep edge they take in its tail.", "The rest of the states lies in shells that aren't named, such as most elements' outer s, or in no orbital, as between the atoms. Most metals' empty p shells aren't projected on, so their neighbours' counts and shares take in part of that weight.", "The d shell of Y is wide enough to take in part of the neighbours' states, so its weight in the filled states and at the Fermi level can be too high.", "These states are calculated without spin–orbit coupling, which would split Ir 5d."], "structure": {"cell": {"a": 4.171, "c": 4.097}, "sites": [["Y", "1a", 0, 0, 0], ["Ru", "2e", 0, 0.5, 0.5], ["Ir", "1c", 0.5, 0.5, 0], ["C", "1d", 0.5, 0.5, 0.5]], "relaxed_in": "r²SCAN", "starting_structure": "a calculated one from the Alexandria database"}, "values": {"filled_shells": {"Y 4d": {"electrons_per_atom": 2.1, "centre_eV": -2.85, "lower_mark_eV": -5.3, "upper_mark_eV": -0.9}, "Ru 4d": {"electrons_per_atom": 7.1, "centre_eV": -2.43, "lower_mark_eV": -5.4, "upper_mark_eV": -0.8}, "Ir 5d": {"electrons_per_atom": 7.7, "centre_eV": -3.41, "lower_mark_eV": -6.1, "upper_mark_eV": -1.2}, "C 2p": {"electrons_per_atom": 3.2, "centre_eV": -6.0, "lower_mark_eV": -7.9, "upper_mark_eV": -2.9}}, "states_at_the_fermi_level_per_eV_per_atom": 0.33, "mean_states_per_eV_per_atom_in_ranges_from_the_fermi_level": {"−1.5 to 0 eV": 0.91, "−0.3 to 0 eV": 0.34, "0 to 0.3 eV": 0.38, "0 to 1.5 eV": 0.45}, "shares_at_the_fermi_level_percent": {"Ru 4d": 69, "Ir 5d": 19, "Y 4d": 3, "C 2p": 1, "the rest": 7}, "states_at_the_fermi_level_per_eV_per_atom_of_its_element": {"Y 4d": 0.047, "Ru 4d": 0.57, "Ir 5d": 0.32, "C 2p": 0.021}}, "ground_state": {"method": "r²SCAN", "program": "our DFT code", "energy_above_hull_meV_per_atom": 92, "magnetic_order": "none"}, "notes_on_the_results": {"notes": ["Within 1.5 eV of the Fermi level the density of states, per eV and atom and averaged over about 0.1 eV, is highest (1.77) at −1.05 eV. It stays above half of that from −1.83 to −0.78 eV, which reaches beyond those 1.5 eV. Within 1.5 eV of the Fermi level it is lowest (0.13) at +0.95 eV."]}, "run_times": {"this_property": ["Our DFT code, r²SCAN single point with density of states (5 atoms, 9×9×9 k-mesh, 16×16×16 k-mesh for the density of states): 23 s on 4 vCPUs (AMD EPYC)."]}}